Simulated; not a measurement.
{"material": "amorphous Si₀.₈Ti₀.₂O₁.₇₁N₀.₁₉ on GaN", "family": "amorphous insulators on GaN and silicon carbide", "design": {"channel": "GaN", "host": "Si", "guest": "Ti", "share": 0.2, "nitrogen": 0.1}, "what": "one periodic stack of amorphous Si₀.₈Ti₀.₂O₁.₇₁N₀.₁₉ and GaN(0001), with two interfaces", "formula": "Ga120Ti8H18N128O77Si32", "method": "Quenched from the melt with the learned potential PET-MAD, and partly relaxed in r²SCAN with the channel's inner planes held. The barriers use this stack's line-up, HSE06 edges for the channel, and dielectric-dependent PBE0 edges for the vibrating glass. The channel is two mirrored halves, whose backs are capped with hydrogen and face each other across a gap.", "check_against_measurements": {"summary": "Barriers for holes were compared with 18 photoemission values from three groups, mostly of simple oxides on GaN. A change of insulator within one group's values was 0.63 eV off, against 1.03 eV for predicting no change, but among the metal oxides alone it was hardly better than predicting no change. Barriers for electrons failed the same check (1.6 eV off, no better than no change), and oxynitrides, the interface's own dipole and the other properties are unchecked.", "properties": {"barrier for holes": {"bar": "missed, with an error in a change of 0.63 eV, where 0.5 was allowed and predicting no change gives 1.03", "least_change_taken_as_resolved": "0.65 eV"}}, "failed": {"barrier for electrons": "an error in a change of 1.63 eV, against a bar of 0.50 and 1.60 for predicting no change"}}, "known_limit": "Against 12 measured cases on GaN and SiC, ten of this method's conduction edges were within about 0.8 eV, as often high as low. MgO's was about 3 eV too low, and that of an oxide of Al and Ti 1.5 eV too high. So a change in the barrier for electrons between insulators was no better than predicting none.", "caveats": ["By our own rule, a cell is partly crystallised if its cations' strongest Bragg peak is over half a perfect crystal's. Glassy ones have 0.15 to 0.4 of it, and some lie between.", "The hybrid's gaps of these glasses can miss those of real films by about 2 eV either way. Silica's is 9.9 eV against a measured 8.9 (Afanas'ev and Stesmans, 2000), and MgO's barriers on GaN are 2.3 eV for holes and 0.1 for electrons, against a measured 1.2 and 2.8 (Supardan and colleagues, 2019)."], "against_photoemission": "This very pair wasn't compared. In the check's SiO₂ on GaN, the barrier for holes is within 0.1 eV of the median of 2 series of measurements (whose values span 1.2 eV). Nitrogen moves the valence edge, and this design may miss by another amount.", "quench_ps": 13.8, "partly_crystallised": false, "strongest_bragg_peak_of_the_cations": 0.217, "barriers_ev": {"electrons": 2.782, "holes": 0.935}, "r2scan_gap_at_one_k_point_ev": 1.11, "largest_force_left_ev_angstrom": 0.087, "structure_from_learned_potential": {"lattice_angstrom": [[9.567, 5.524, 0.0], [-9.567, 5.524, 0.0], [0.0, 0.0, 47.564]], "sites_fractional": [["Ga", 0.0008, 0.4968, 0.5908], ["Ga", 0.1723, 0.8373, 0.5905], ["Ga", 0.008, 0.0045, 0.5913], ["Ga", 0.1627, 0.3306, 0.5916], ["Ga", 0.3348, 0.6667, 0.5902], ["Ga", 0.3375, 0.1697, 0.5902], ["Ga", 0.5034, 0.4953, 0.5918], ["Ga", 0.6676, 0.8332, 0.5828], ["Ga", 0.5075, 0.0029, 0.5892], ["Ga", 0.6691, 0.3293, 0.5907], ["Ga", 0.8366, 0.6655, 0.5884], ["Ga", 0.8344, 0.1682, 0.5887], ["N", 0.1673, 0.6681, 0.5773], ["N", 0.3375, 0.0031, 0.577], ["N", 0.1723, 0.1707, 0.5765], ["N", 0.3349, 0.4982, 0.579], ["N", 0.501, 0.8324, 0.5748], ["N", 0.5027, 0.3323, 0.5759], ["N", 0.6662, 0.6646, 0.5765], ["N", 0.8383, 0.9993, 0.5769], ["N", 0.6684, 0.1654, 0.5744], ["N", 0.8346, 0.4971, 0.5765], ["N", 0.0055, 0.8366, 0.5772], ["N", 0.0029, 0.3329, 0.5751], ["Ga", 0.166, 0.6665, 0.5359], ["Ga", 0.3339, 0.0009, 0.5356], ["Ga", 0.1681, 0.1682, 0.5356], ["Ga", 0.3333, 0.499, 0.5365], ["Ga", 0.4986, 0.8334, 0.5341], ["Ga", 0.5005, 0.3328, 0.5355], ["Ga", 0.6659, 0.6642, 0.5347], ["Ga", 0.836, 0.002, 0.5348], ["Ga", 0.6668, 0.167, 0.5346], ["Ga", 0.8334, 0.4982, 0.5356], ["Ga", 0.0015, 0.8344, 0.5357], ["Ga", 0.001, 0.3338, 0.5351], ["N", 0.0, 0.5, 0.5218], ["N", 0.1667, 0.8333, 0.5218], ["N", 0.0, 0.0, 0.5218], ["N", 0.1667, 0.3333, 0.5218], ["N", 0.3333, 0.6667, 0.5218], ["N", 0.3333, 0.1667, 0.5218], ["N", 0.5, 0.5, 0.5218], ["N", 0.6667, 0.8333, 0.5218], ["N", 0.5, 0.0, 0.5218], ["N", 0.6667, 0.3333, 0.5218], ["N", 0.8333, 0.6667, 0.5218], ["N", 0.8333, 0.1667, 0.5218], ["Ga", 0.0, 0.5, 0.4807], ["Ga", 0.1667, 0.8333, 0.4807], ["Ga", 0.0, 0.0, 0.4807], ["Ga", 0.1667, 0.3333, 0.4807], ["Ga", 0.3333, 0.6667, 0.4807], ["Ga", 0.3333, 0.1667, 0.4807], ["Ga", 0.5, 0.5, 0.4807], ["Ga", 0.6667, 0.8333, 0.4807], ["Ga", 0.5, 0.0, 0.4807], ["Ga", 0.6667, 0.3333, 0.4807], ["Ga", 0.8333, 0.6667, 0.4807], ["Ga", 0.8333, 0.1667, 0.4807], ["N", 0.1667, 0.6667, 0.4672], ["N", 0.3333, 1.0, 0.4672], ["N", 0.1667, 0.1667, 0.4672], ["N", 0.3333, 0.5, 0.4672], ["N", 0.5, 0.8333, 0.4672], ["N", 0.5, 0.3333, 0.4672], ["N", 0.6667, 0.6667, 0.4672], ["N", 0.8333, 1.0, 0.4672], ["N", 0.6667, 0.1667, 0.4672], ["N", 0.8333, 0.5, 0.4672], ["N", 0.0, 0.8333, 0.4672], ["N", 1.0, 0.3333, 0.4672], ["Ga", 0.1667, 0.6667, 0.4261], ["Ga", 0.3333, 1.0, 0.4261], ["Ga", 0.1667, 0.1667, 0.4261], ["Ga", 0.3333, 0.5, 0.4261], ["Ga", 0.5, 0.8333, 0.4261], ["Ga", 0.5, 0.3333, 0.4261], ["Ga", 0.6667, 0.6667, 0.4261], ["Ga", 0.8333, 1.0, 0.4261], ["Ga", 0.6667, 0.1667, 0.4261], ["Ga", 0.8333, 0.5, 0.4261], ["Ga", 0.0, 0.8333, 0.4261], ["Ga", 1.0, 0.3333, 0.4261], ["N", 0.0, 0.5, 0.4126], ["N", 0.1667, 0.8333, 0.4126], ["N", 0.0, 0.0, 0.4126], ["N", 0.1667, 0.3333, 0.4126], ["N", 0.3333, 0.6667, 0.4126], ["N", 0.3333, 0.1667, 0.4126], ["N", 0.5, 0.5, 0.4126], ["N", 0.6667, 0.8333, 0.4126], ["N", 0.5, 0.0, 0.4126], ["N", 0.6667, 0.3333, 0.4126], ["N", 0.8333, 0.6667, 0.4126], ["N", 0.8333, 0.1667, 0.4126], ["Ga", 0.0, 0.5, 0.3715], ["Ga", 0.1667, 0.8333, 0.3715], ["Ga", 0.0, 0.0, 0.3715], ["Ga", 0.1667, 0.3333, 0.3715], ["Ga", 0.3333, 0.6667, 0.3715], ["Ga", 0.3333, 0.1667, 0.3715], ["Ga", 0.5, 0.5, 0.3715], ["Ga", 0.6667, 0.8333, 0.3715], ["Ga", 0.5, 0.0, 0.3715], ["Ga", 0.6667, 0.3333, 0.3715], ["Ga", 0.8333, 0.6667, 0.3715], ["Ga", 0.8333, 0.1667, 0.3715], ["N", 0.1667, 0.6667, 0.358], ["N", 0.3333, 1.0, 0.358], ["N", 0.1667, 0.1667, 0.358], ["N", 0.3333, 0.5, 0.358], ["N", 0.5, 0.8333, 0.358], ["N", 0.5, 0.3333, 0.358], ["N", 0.6667, 0.6667, 0.358], ["N", 0.8333, 1.0, 0.358], ["N", 0.6667, 0.1667, 0.358], ["N", 0.8333, 0.5, 0.358], ["N", 0.0, 0.8333, 0.358], ["N", 1.0, 0.3333, 0.358], ["H", 0.3333, 1.0, 0.3366], ["H", 0.1667, 0.1667, 0.3366], ["H", 0.3333, 0.5, 0.3366], ["H", 0.5, 0.8333, 0.3366], ["H", 0.6667, 0.6667, 0.3366], ["H", 0.6667, 0.1667, 0.3366], ["H", 0.8333, 0.5, 0.3366], ["H", 0.0, 0.8333, 0.3366], ["H", 1.0, 0.3333, 0.3366], ["Ga", 0.998, 0.5024, 0.0022], ["Ga", 0.1563, 0.829, 0.9998], ["Ga", 0.9954, 0.9963, 0.9995], ["Ga", 0.1618, 0.3318, 0.0065], ["Ga", 0.3261, 0.6677, 0.9981], ["Ga", 0.3337, 0.1732, 0.0007], ["Ga", 0.4967, 0.5084, 0.0012], ["Ga", 0.6701, 0.8438, 0.9984], ["Ga", 0.4906, 0.9971, 0.9988], ["Ga", 0.6636, 0.3353, 0.0042], ["Ga", 0.8305, 0.6678, 0.0016], ["Ga", 0.8379, 0.1654, 0.998], ["N", 0.165, 0.6681, 0.0139], ["N", 0.326, 0.0014, 0.0129], ["N", 0.1637, 0.1661, 0.0134], ["N", 0.328, 0.501, 0.0133], ["N", 0.4962, 0.8325, 0.0118], ["N", 0.4982, 0.3415, 0.0151], ["N", 0.6622, 0.6721, 0.0136], ["N", 0.8345, 0.0022, 0.0144], ["N", 0.6652, 0.1637, 0.0115], ["N", 0.8309, 0.5009, 0.0156], ["N", 0.9945, 0.8323, 0.0151], ["N", 0.9967, 0.3333, 0.014], ["Ga", 0.1672, 0.6676, 0.0547], ["Ga", 0.3322, 0.9996, 0.0542], ["Ga", 0.1659, 0.1645, 0.0551], ["Ga", 0.3341, 0.5017, 0.0552], ["Ga", 0.5002, 0.8331, 0.0535], ["Ga", 0.4996, 0.3347, 0.0556], ["Ga", 0.6668, 0.6683, 0.0546], ["Ga", 0.8336, 0.9997, 0.0546], ["Ga", 0.6668, 0.1648, 0.0539], ["Ga", 0.8334, 0.5011, 0.0558], ["Ga", 0.9996, 0.8333, 0.055], ["Ga", 0.9976, 0.3326, 0.0554], ["N", 0.0, 0.5, 0.0681], ["N", 0.1667, 0.8333, 0.0681], ["N", 0.0, 0.0, 0.0681], ["N", 0.1667, 0.3333, 0.0681], ["N", 0.3333, 0.6667, 0.0681], ["N", 0.3333, 0.1667, 0.0681], ["N", 0.5, 0.5, 0.0681], ["N", 0.6667, 0.8333, 0.0681], ["N", 0.5, 0.0, 0.0681], ["N", 0.6667, 0.3333, 0.0681], ["N", 0.8333, 0.6667, 0.0681], ["N", 0.8333, 0.1667, 0.0681], ["Ga", 0.0, 0.5, 0.1092], ["Ga", 0.1667, 0.8333, 0.1092], ["Ga", 0.0, 0.0, 0.1092], ["Ga", 0.1667, 0.3333, 0.1092], ["Ga", 0.3333, 0.6667, 0.1092], ["Ga", 0.3333, 0.1667, 0.1092], ["Ga", 0.5, 0.5, 0.1092], ["Ga", 0.6667, 0.8333, 0.1092], ["Ga", 0.5, 0.0, 0.1092], ["Ga", 0.6667, 0.3333, 0.1092], ["Ga", 0.8333, 0.6667, 0.1092], ["Ga", 0.8333, 0.1667, 0.1092], ["N", 0.1667, 0.6667, 0.1227], ["N", 0.3333, 1.0, 0.1227], ["N", 0.1667, 0.1667, 0.1227], ["N", 0.3333, 0.5, 0.1227], ["N", 0.5, 0.8333, 0.1227], ["N", 0.5, 0.3333, 0.1227], ["N", 0.6667, 0.6667, 0.1227], ["N", 0.8333, 1.0, 0.1227], ["N", 0.6667, 0.1667, 0.1227], ["N", 0.8333, 0.5, 0.1227], ["N", 0.0, 0.8333, 0.1227], ["N", 1.0, 0.3333, 0.1227], ["Ga", 0.1667, 0.6667, 0.1638], ["Ga", 0.3333, 1.0, 0.1638], ["Ga", 0.1667, 0.1667, 0.1638], ["Ga", 0.3333, 0.5, 0.1638], ["Ga", 0.5, 0.8333, 0.1638], ["Ga", 0.5, 0.3333, 0.1638], ["Ga", 0.6667, 0.6667, 0.1638], ["Ga", 0.8333, 1.0, 0.1638], ["Ga", 0.6667, 0.1667, 0.1638], ["Ga", 0.8333, 0.5, 0.1638], ["Ga", 0.0, 0.8333, 0.1638], ["Ga", 1.0, 0.3333, 0.1638], ["N", 0.0, 0.5, 0.1773], ["N", 0.1667, 0.8333, 0.1773], ["N", 0.0, 0.0, 0.1773], ["N", 0.1667, 0.3333, 0.1773], ["N", 0.3333, 0.6667, 0.1773], ["N", 0.3333, 0.1667, 0.1773], ["N", 0.5, 0.5, 0.1773], ["N", 0.6667, 0.8333, 0.1773], ["N", 0.5, 0.0, 0.1773], ["N", 0.6667, 0.3333, 0.1773], ["N", 0.8333, 0.6667, 0.1773], ["N", 0.8333, 0.1667, 0.1773], ["Ga", 0.0, 0.5, 0.2184], ["Ga", 0.1667, 0.8333, 0.2184], ["Ga", 0.0, 0.0, 0.2184], ["Ga", 0.1667, 0.3333, 0.2184], ["Ga", 0.3333, 0.6667, 0.2184], ["Ga", 0.3333, 0.1667, 0.2184], ["Ga", 0.5, 0.5, 0.2184], ["Ga", 0.6667, 0.8333, 0.2184], ["Ga", 0.5, 0.0, 0.2184], ["Ga", 0.6667, 0.3333, 0.2184], ["Ga", 0.8333, 0.6667, 0.2184], ["Ga", 0.8333, 0.1667, 0.2184], ["N", 0.1667, 0.6667, 0.2319], ["N", 0.3333, 1.0, 0.2319], ["N", 0.1667, 0.1667, 0.2319], ["N", 0.3333, 0.5, 0.2319], ["N", 0.5, 0.8333, 0.2319], ["N", 0.5, 0.3333, 0.2319], ["N", 0.6667, 0.6667, 0.2319], ["N", 0.8333, 1.0, 0.2319], ["N", 0.6667, 0.1667, 0.2319], ["N", 0.8333, 0.5, 0.2319], ["N", 0.0, 0.8333, 0.2319], ["N", 1.0, 0.3333, 0.2319], ["H", 0.3333, 1.0, 0.2533], ["H", 0.1667, 0.1667, 0.2533], ["H", 0.3333, 0.5, 0.2533], ["H", 0.5, 0.8333, 0.2533], ["H", 0.6667, 0.6667, 0.2533], ["H", 0.6667, 0.1667, 0.2533], ["H", 0.8333, 0.5, 0.2533], ["H", 0.0, 0.8333, 0.2533], ["H", 1.0, 0.3333, 0.2533], ["Si", 0.3499, 0.7359, 0.6992], ["O", 0.8294, 0.2923, 0.8775], ["Si", 0.5098, 0.2949, 0.9454], ["O", 0.5045, 0.1674, 0.9258], ["Si", 0.1741, 0.8561, 0.6644], ["N", 0.0056, 0.4475, 0.7914], ["O", 0.6612, 0.699, 0.7333], ["Si", 0.818, 0.2551, 0.6924], ["O", 0.9519, 0.4657, 0.9652], ["O", 0.0581, 0.7145, 0.7807], ["O", 0.0622, 0.0391, 0.628], ["O", 0.152, 0.967, 0.7997], ["Ti", 0.6774, 0.6917, 0.9471], ["Si", 0.3832, 0.0007, 0.9339], ["Ti", 0.1099, 0.755, 0.7374], ["Si", 0.4055, 0.412, 0.9042], ["Si", 0.8174, 0.1332, 0.7534], ["O", 0.2146, 0.3834, 0.7818], ["Si", 0.5895, 0.992, 0.8371], ["O", 0.6506, 0.3498, 0.9651], ["O", 0.6383, 0.4507, 0.7258], ["O", 0.9911, 0.7453, 0.8316], ["O", 0.3159, 0.4707, 0.9197], ["O", 0.748, 0.5699, 0.6765], ["O", 0.8937, 0.1467, 0.9624], ["O", 0.2803, 0.6299, 0.9605], ["O", 0.0254, 0.7112, 0.6636], ["O", 0.3703, 0.9079, 0.9072], ["O", 0.5664, 0.5147, 0.774], ["N", 0.3144, 0.8305, 0.674], ["O", 0.792, 0.3547, 0.8283], ["O", 0.522, 0.0872, 0.8265], ["Si", 0.6743, 0.4286, 0.6942], ["O", 0.3462, 0.172, 0.8366], ["Si", 0.4374, 0.8294, 0.8903], ["O", 0.526, 0.4664, 0.6289], ["N", 0.8243, 0.1854, 0.6273], ["O", 0.8264, 0.1968, 0.7225], ["Si", 0.3813, 0.6134, 0.9389], ["O", 0.2351, 0.8754, 0.6299], ["Si", 0.8683, 0.6879, 0.6576], ["N", 0.7104, 0.8678, 0.9592], ["O", 0.7191, 0.6204, 0.823], ["Si", 0.8621, 0.8408, 0.9003], ["O", 0.0011, 0.8015, 0.7163], ["O", 0.2419, 0.0061, 0.9349], ["O", 0.2942, 0.5687, 0.6928], ["O", 0.5647, 0.354, 0.8156], ["O", 0.6047, 0.2862, 0.872], ["O", 0.3749, 0.2416, 0.9647], ["Ti", 0.6922, 0.209, 0.9034], ["Si", 0.9827, 0.9072, 0.695], ["O", 0.0417, 0.3004, 0.8254], ["Si", 0.2787, 0.4219, 0.7046], ["O", 0.7518, 0.0778, 0.8303], ["O", 0.4929, 0.8352, 0.8241], ["N", 0.5261, 0.9934, 0.6289], ["Si", 0.1143, 0.8119, 0.8091], ["Si", 0.1384, 0.4336, 0.8047], ["O", 0.489, 0.5904, 0.9613], ["O", 0.8733, 0.8279, 0.6691], ["O", 0.9787, 0.5632, 0.741], ["O", 0.1531, 0.3392, 0.7274], ["Si", 0.98, 0.3192, 0.6402], ["Si", 0.3303, 0.7279, 0.8325], ["O", 0.8319, 0.6635, 0.6255], ["O", 0.1142, 0.2991, 0.6303], ["O", 0.5203, 0.8142, 0.704], ["Si", 0.8422, 0.6794, 0.8468], ["O", 0.9617, 0.3075, 0.6745], ["Si", 0.9507, 0.5396, 0.7741], ["O", 0.0967, 0.7829, 0.9632], ["Si", 0.2423, 0.0531, 0.7716], ["Si", 0.6645, 0.1493, 0.6405], ["O", 0.9712, 0.1674, 0.7642], ["Si", 0.8015, 0.0207, 0.94], ["Ti", 0.8648, 0.2553, 0.8117], ["O", 0.7124, 0.7106, 0.9105], ["O", 0.2643, 0.5725, 0.8201], ["Ti", 0.4432, 0.2955, 0.8637], ["N", 0.1485, 0.9912, 0.6775], ["O", 0.3507, 0.2012, 0.6323], ["O", 0.7102, 0.085, 0.9246], ["O", 0.4387, 0.9648, 0.9619], ["O", 0.5285, 0.4253, 0.9262], ["O", 0.8209, 0.5448, 0.8657], ["O", 0.7102, 0.9653, 0.7501], ["Si", 0.5176, 0.3281, 0.6424], ["O", 0.4745, 0.4734, 0.8734], ["O", 0.8564, 0.8056, 0.867], ["Ti", 0.6959, 0.8638, 0.7198], ["O", 0.4167, 0.47, 0.7247], ["O", 0.6822, 0.1388, 0.6746], ["O", 0.2558, 0.7373, 0.7252], ["O", 0.3581, 0.7104, 0.6274], ["O", 0.2493, 0.3062, 0.6801], ["O", 0.7659, 0.3826, 0.9185], ["Ti", 0.8313, 0.4972, 0.9481], ["Si", 0.1366, 0.2651, 0.7575], ["N", 0.7966, 0.6368, 0.9627], ["O", 0.3298, 0.2465, 0.8947], ["O", 0.3315, 0.7212, 0.8671], ["O", 0.201, 0.1618, 0.7588], ["O", 0.9889, 0.8308, 0.916], ["O", 0.8695, 0.984, 0.9122], ["O", 0.0109, 0.4697, 0.6282], ["O", 0.5665, 0.9613, 0.8725], ["O", 0.2438, 0.8029, 0.8223], ["O", 0.8927, 0.9683, 0.7105], ["Si", 0.7707, 0.3812, 0.86], ["O", 0.7878, 0.3807, 0.6967], ["Si", 0.0826, 0.8983, 0.9444], ["Si", 0.3784, 0.853, 0.6404], ["Si", 0.4622, 0.1817, 0.8135], ["O", 0.4618, 0.7394, 0.9155], ["O", 0.2256, 0.9378, 0.7497], ["O", 0.0289, 0.9854, 0.9625], ["Ti", 0.1847, 0.1559, 0.6539], ["Si", 0.663, 0.5007, 0.798], ["O", 0.7634, 0.1932, 0.7782], ["Si", 0.5665, 0.5323, 0.7397], ["N", 0.6317, 0.2816, 0.6293], ["O", 0.7951, 0.5067, 0.7827], ["O", 0.4043, 0.1413, 0.7823], ["O", 0.5302, 0.3272, 0.6766]]}, "structure_after_r2scan": {"lattice_angstrom": [[9.567, 5.524, 0.0], [-9.567, 5.524, 0.0], [0.0, 0.0, 47.564]], "sites_fractional": [["Ga", 0.0004, 0.4956, 0.5908], ["Ga", 0.1729, 0.8358, 0.5907], ["Ga", 0.0083, 0.0041, 0.5914], ["Ga", 0.1626, 0.3295, 0.5916], ["Ga", 0.3351, 0.6649, 0.59], ["Ga", 0.3379, 0.1689, 0.5903], ["Ga", 0.5038, 0.4937, 0.5921], ["Ga", 0.6676, 0.8329, 0.5835], ["Ga", 0.5074, 0.0013, 0.589], ["Ga", 0.6691, 0.3274, 0.5906], ["Ga", 0.8376, 0.6636, 0.5887], ["Ga", 0.8349, 0.1678, 0.5884], ["N", 0.1675, 0.6669, 0.5773], ["N", 0.3374, 0.002, 0.577], ["N", 0.173, 0.1699, 0.5765], ["N", 0.3357, 0.4967, 0.5788], ["N", 0.501, 0.8311, 0.5747], ["N", 0.5032, 0.3313, 0.5759], ["N", 0.6673, 0.6641, 0.5771], ["N", 0.8387, 0.9984, 0.5768], ["N", 0.6684, 0.1642, 0.5742], ["N", 0.8344, 0.4952, 0.5762], ["N", 0.0059, 0.8356, 0.5774], ["N", 0.0036, 0.3326, 0.5749], ["Ga", 0.1658, 0.6664, 0.536], ["Ga", 0.3338, 0.0009, 0.5357], ["Ga", 0.1682, 0.1682, 0.5358], ["Ga", 0.3333, 0.4987, 0.5367], ["Ga", 0.4988, 0.8333, 0.5342], ["Ga", 0.5005, 0.3326, 0.5356], ["Ga", 0.666, 0.6642, 0.5351], ["Ga", 0.8359, 0.0017, 0.535], ["Ga", 0.6667, 0.167, 0.5346], ["Ga", 0.8334, 0.4978, 0.5356], ["Ga", 0.0016, 0.8343, 0.5359], ["Ga", 0.0011, 0.334, 0.5351], ["N", 0.0, 0.5, 0.5218], ["N", 0.1667, 0.8333, 0.5218], ["N", 0.0, 0.0, 0.5218], ["N", 0.1667, 0.3333, 0.5218], ["N", 0.3333, 0.6667, 0.5218], ["N", 0.3333, 0.1667, 0.5218], ["N", 0.5, 0.5, 0.5218], ["N", 0.6667, 0.8333, 0.5218], ["N", 0.5, 0.0, 0.5218], ["N", 0.6667, 0.3333, 0.5218], ["N", 0.8333, 0.6667, 0.5218], ["N", 0.8333, 0.1667, 0.5218], ["Ga", 0.0, 0.5, 0.4807], ["Ga", 0.1667, 0.8333, 0.4807], ["Ga", 0.0, 0.0, 0.4807], ["Ga", 0.1667, 0.3333, 0.4807], ["Ga", 0.3333, 0.6667, 0.4807], ["Ga", 0.3333, 0.1667, 0.4807], ["Ga", 0.5, 0.5, 0.4807], ["Ga", 0.6667, 0.8333, 0.4807], ["Ga", 0.5, 0.0, 0.4807], ["Ga", 0.6667, 0.3333, 0.4807], ["Ga", 0.8333, 0.6667, 0.4807], ["Ga", 0.8333, 0.1667, 0.4807], ["N", 0.1667, 0.6667, 0.4672], ["N", 0.3333, 1.0, 0.4672], ["N", 0.1667, 0.1667, 0.4672], ["N", 0.3333, 0.5, 0.4672], ["N", 0.5, 0.8333, 0.4672], ["N", 0.5, 0.3333, 0.4672], ["N", 0.6667, 0.6667, 0.4672], ["N", 0.8333, 1.0, 0.4672], ["N", 0.6667, 0.1667, 0.4672], ["N", 0.8333, 0.5, 0.4672], ["N", 0.0, 0.8333, 0.4672], ["N", 1.0, 0.3333, 0.4672], ["Ga", 0.1667, 0.6667, 0.4261], ["Ga", 0.3333, 1.0, 0.4261], ["Ga", 0.1667, 0.1667, 0.4261], ["Ga", 0.3333, 0.5, 0.4261], ["Ga", 0.5, 0.8333, 0.4261], ["Ga", 0.5, 0.3333, 0.4261], ["Ga", 0.6667, 0.6667, 0.4261], ["Ga", 0.8333, 1.0, 0.4261], ["Ga", 0.6667, 0.1667, 0.4261], ["Ga", 0.8333, 0.5, 0.4261], ["Ga", 0.0, 0.8333, 0.4261], ["Ga", 1.0, 0.3333, 0.4261], ["N", 0.0, 0.5, 0.4126], ["N", 0.1667, 0.8333, 0.4126], ["N", 0.0, 0.0, 0.4126], ["N", 0.1667, 0.3333, 0.4126], ["N", 0.3333, 0.6667, 0.4126], ["N", 0.3333, 0.1667, 0.4126], ["N", 0.5, 0.5, 0.4126], ["N", 0.6667, 0.8333, 0.4126], ["N", 0.5, 0.0, 0.4126], ["N", 0.6667, 0.3333, 0.4126], ["N", 0.8333, 0.6667, 0.4126], ["N", 0.8333, 0.1667, 0.4126], ["Ga", 0.0, 0.5, 0.3715], ["Ga", 0.1667, 0.8333, 0.3715], ["Ga", 0.0, 0.0, 0.3715], ["Ga", 0.1667, 0.3333, 0.3715], ["Ga", 0.3333, 0.6667, 0.3715], ["Ga", 0.3333, 0.1667, 0.3715], ["Ga", 0.5, 0.5, 0.3715], ["Ga", 0.6667, 0.8333, 0.3715], ["Ga", 0.5, 0.0, 0.3715], ["Ga", 0.6667, 0.3333, 0.3715], ["Ga", 0.8333, 0.6667, 0.3715], ["Ga", 0.8333, 0.1667, 0.3715], ["N", 0.1667, 0.6667, 0.358], ["N", 0.3333, 1.0, 0.358], ["N", 0.1667, 0.1667, 0.358], ["N", 0.3333, 0.5, 0.358], ["N", 0.5, 0.8333, 0.358], ["N", 0.5, 0.3333, 0.358], ["N", 0.6667, 0.6667, 0.358], ["N", 0.8333, 1.0, 0.358], ["N", 0.6667, 0.1667, 0.358], ["N", 0.8333, 0.5, 0.358], ["N", 0.0, 0.8333, 0.358], ["N", 1.0, 0.3333, 0.358], ["H", 0.3333, 1.0, 0.3366], ["H", 0.1667, 0.1667, 0.3366], ["H", 0.3333, 0.5, 0.3366], ["H", 0.5, 0.8333, 0.3366], ["H", 0.6667, 0.6667, 0.3366], ["H", 0.6667, 0.1667, 0.3366], ["H", 0.8333, 0.5, 0.3366], ["H", 0.0, 0.8333, 0.3366], ["H", 1.0, 0.3333, 0.3366], ["Ga", 0.9985, 0.5023, 0.0016], ["Ga", 0.1573, 0.8296, 0.9994], ["Ga", 0.9978, 0.9968, 0.9989], ["Ga", 0.1627, 0.3322, 0.0059], ["Ga", 0.3268, 0.6678, 0.9977], ["Ga", 0.3352, 0.1739, 0.0004], ["Ga", 0.4975, 0.5091, 0.0005], ["Ga", 0.6713, 0.8445, 0.9981], ["Ga", 0.4908, 0.9973, 0.9983], ["Ga", 0.6641, 0.3352, 0.0036], ["Ga", 0.831, 0.6681, 0.0011], ["Ga", 0.8388, 0.1651, 0.9975], ["N", 0.1655, 0.6681, 0.0136], ["N", 0.327, 0.0018, 0.0128], ["N", 0.1654, 0.167, 0.0132], ["N", 0.3288, 0.5017, 0.0131], ["N", 0.4966, 0.833, 0.0116], ["N", 0.4994, 0.3424, 0.0148], ["N", 0.6629, 0.6727, 0.0134], ["N", 0.8368, 0.0029, 0.0141], ["N", 0.6659, 0.1636, 0.0113], ["N", 0.8314, 0.5008, 0.0153], ["N", 0.9955, 0.8326, 0.0148], ["N", 0.9971, 0.3333, 0.0138], ["Ga", 0.1671, 0.6676, 0.0544], ["Ga", 0.3322, 0.9997, 0.054], ["Ga", 0.166, 0.1647, 0.0549], ["Ga", 0.3342, 0.5018, 0.055], ["Ga", 0.5001, 0.8332, 0.0534], ["Ga", 0.4997, 0.3349, 0.0553], ["Ga", 0.6668, 0.6683, 0.0543], ["Ga", 0.8338, 0.9998, 0.0543], ["Ga", 0.6667, 0.1648, 0.0537], ["Ga", 0.8334, 0.5011, 0.0554], ["Ga", 0.9995, 0.8333, 0.0548], ["Ga", 0.9976, 0.3327, 0.0552], ["N", 0.0, 0.5, 0.0681], ["N", 0.1667, 0.8333, 0.0681], ["N", 0.0, 0.0, 0.0681], ["N", 0.1667, 0.3333, 0.0681], ["N", 0.3333, 0.6667, 0.0681], ["N", 0.3333, 0.1667, 0.0681], ["N", 0.5, 0.5, 0.0681], ["N", 0.6667, 0.8333, 0.0681], ["N", 0.5, 0.0, 0.0681], ["N", 0.6667, 0.3333, 0.0681], ["N", 0.8333, 0.6667, 0.0681], ["N", 0.8333, 0.1667, 0.0681], ["Ga", 0.0, 0.5, 0.1092], ["Ga", 0.1667, 0.8333, 0.1092], ["Ga", 0.0, 0.0, 0.1092], ["Ga", 0.1667, 0.3333, 0.1092], ["Ga", 0.3333, 0.6667, 0.1092], ["Ga", 0.3333, 0.1667, 0.1092], ["Ga", 0.5, 0.5, 0.1092], ["Ga", 0.6667, 0.8333, 0.1092], ["Ga", 0.5, 0.0, 0.1092], ["Ga", 0.6667, 0.3333, 0.1092], ["Ga", 0.8333, 0.6667, 0.1092], ["Ga", 0.8333, 0.1667, 0.1092], ["N", 0.1667, 0.6667, 0.1227], ["N", 0.3333, 1.0, 0.1227], ["N", 0.1667, 0.1667, 0.1227], ["N", 0.3333, 0.5, 0.1227], ["N", 0.5, 0.8333, 0.1227], ["N", 0.5, 0.3333, 0.1227], ["N", 0.6667, 0.6667, 0.1227], ["N", 0.8333, 1.0, 0.1227], ["N", 0.6667, 0.1667, 0.1227], ["N", 0.8333, 0.5, 0.1227], ["N", 0.0, 0.8333, 0.1227], ["N", 1.0, 0.3333, 0.1227], ["Ga", 0.1667, 0.6667, 0.1638], ["Ga", 0.3333, 1.0, 0.1638], ["Ga", 0.1667, 0.1667, 0.1638], ["Ga", 0.3333, 0.5, 0.1638], ["Ga", 0.5, 0.8333, 0.1638], ["Ga", 0.5, 0.3333, 0.1638], ["Ga", 0.6667, 0.6667, 0.1638], ["Ga", 0.8333, 1.0, 0.1638], ["Ga", 0.6667, 0.1667, 0.1638], ["Ga", 0.8333, 0.5, 0.1638], ["Ga", 0.0, 0.8333, 0.1638], ["Ga", 1.0, 0.3333, 0.1638], ["N", 0.0, 0.5, 0.1773], ["N", 0.1667, 0.8333, 0.1773], ["N", 0.0, 0.0, 0.1773], ["N", 0.1667, 0.3333, 0.1773], ["N", 0.3333, 0.6667, 0.1773], ["N", 0.3333, 0.1667, 0.1773], ["N", 0.5, 0.5, 0.1773], ["N", 0.6667, 0.8333, 0.1773], ["N", 0.5, 0.0, 0.1773], ["N", 0.6667, 0.3333, 0.1773], ["N", 0.8333, 0.6667, 0.1773], ["N", 0.8333, 0.1667, 0.1773], ["Ga", 0.0, 0.5, 0.2184], ["Ga", 0.1667, 0.8333, 0.2184], ["Ga", 0.0, 0.0, 0.2184], ["Ga", 0.1667, 0.3333, 0.2184], ["Ga", 0.3333, 0.6667, 0.2184], ["Ga", 0.3333, 0.1667, 0.2184], ["Ga", 0.5, 0.5, 0.2184], ["Ga", 0.6667, 0.8333, 0.2184], ["Ga", 0.5, 0.0, 0.2184], ["Ga", 0.6667, 0.3333, 0.2184], ["Ga", 0.8333, 0.6667, 0.2184], ["Ga", 0.8333, 0.1667, 0.2184], ["N", 0.1667, 0.6667, 0.2319], ["N", 0.3333, 1.0, 0.2319], ["N", 0.1667, 0.1667, 0.2319], ["N", 0.3333, 0.5, 0.2319], ["N", 0.5, 0.8333, 0.2319], ["N", 0.5, 0.3333, 0.2319], ["N", 0.6667, 0.6667, 0.2319], ["N", 0.8333, 1.0, 0.2319], ["N", 0.6667, 0.1667, 0.2319], ["N", 0.8333, 0.5, 0.2319], ["N", 0.0, 0.8333, 0.2319], ["N", 1.0, 0.3333, 0.2319], ["H", 0.3333, 1.0, 0.2533], ["H", 0.1667, 0.1667, 0.2533], ["H", 0.3333, 0.5, 0.2533], ["H", 0.5, 0.8333, 0.2533], ["H", 0.6667, 0.6667, 0.2533], ["H", 0.6667, 0.1667, 0.2533], ["H", 0.8333, 0.5, 0.2533], ["H", 0.0, 0.8333, 0.2533], ["H", 1.0, 0.3333, 0.2533], ["Si", 0.3529, 0.7305, 0.6992], ["O", 0.8348, 0.296, 0.8777], ["Si", 0.5122, 0.2942, 0.9448], ["O", 0.5078, 0.1682, 0.925], ["Si", 0.1781, 0.8505, 0.6644], ["N", 0.0069, 0.442, 0.7905], ["O", 0.665, 0.6923, 0.732], ["Si", 0.8159, 0.2422, 0.6925], ["O", 0.954, 0.466, 0.9645], ["O", 0.0649, 0.7109, 0.7803], ["O", 0.0599, 0.0379, 0.6281], ["O", 0.1567, 0.9645, 0.7987], ["Ti", 0.6788, 0.6928, 0.9463], ["Si", 0.3873, 0.0008, 0.9329], ["Ti", 0.1139, 0.7515, 0.737], ["Si", 0.4073, 0.4102, 0.9034], ["Si", 0.8195, 0.1228, 0.7533], ["O", 0.2177, 0.3816, 0.7808], ["Si", 0.5945, 0.988, 0.8362], ["O", 0.6524, 0.3489, 0.9647], ["O", 0.635, 0.4416, 0.7261], ["O", 0.9936, 0.7452, 0.8307], ["O", 0.3178, 0.469, 0.9192], ["O", 0.7549, 0.5551, 0.6765], ["O", 0.8936, 0.1467, 0.9618], ["O", 0.2842, 0.6304, 0.9599], ["O", 0.0324, 0.703, 0.6642], ["O", 0.3782, 0.9077, 0.9065], ["O", 0.5683, 0.513, 0.7738], ["N", 0.3184, 0.8257, 0.674], ["O", 0.7942, 0.3472, 0.8277], ["O", 0.5278, 0.0849, 0.826], ["Si", 0.6731, 0.4166, 0.6949], ["O", 0.3513, 0.168, 0.8359], ["Si", 0.443, 0.8273, 0.8894], ["O", 0.526, 0.4621, 0.6291], ["N", 0.8251, 0.1838, 0.6268], ["O", 0.8254, 0.174, 0.7214], ["Si", 0.3833, 0.6116, 0.9382], ["O", 0.2376, 0.8711, 0.63], ["Si", 0.8741, 0.6745, 0.6577], ["N", 0.7119, 0.8683, 0.9587], ["O", 0.7207, 0.6202, 0.8224], ["Si", 0.865, 0.8411, 0.8996], ["O", 0.003, 0.7961, 0.7159], ["O", 0.2448, 0.0046, 0.9329], ["O", 0.2969, 0.5639, 0.6921], ["O", 0.569, 0.3522, 0.8151], ["O", 0.6087, 0.2845, 0.8713], ["O", 0.3768, 0.2379, 0.9641], ["Ti", 0.6975, 0.2126, 0.903], ["Si", 0.9815, 0.8973, 0.6941], ["O", 0.0461, 0.2973, 0.8244], ["Si", 0.2798, 0.4171, 0.7043], ["O", 0.7564, 0.0722, 0.8292], ["O", 0.496, 0.8317, 0.823], ["N", 0.5282, 0.9891, 0.6284], ["Si", 0.1184, 0.8098, 0.8084], ["Si", 0.1415, 0.4312, 0.8038], ["O", 0.4912, 0.5894, 0.9608], ["O", 0.8747, 0.814, 0.6681], ["O", 0.9794, 0.5609, 0.7405], ["O", 0.1527, 0.3324, 0.7267], ["Si", 0.98, 0.3174, 0.6401], ["Si", 0.3339, 0.7258, 0.8319], ["O", 0.8406, 0.6464, 0.6255], ["O", 0.1146, 0.2995, 0.63], ["O", 0.5236, 0.8093, 0.7039], ["Si", 0.8451, 0.6791, 0.8459], ["O", 0.96, 0.3032, 0.6743], ["Si", 0.9536, 0.5368, 0.7737], ["O", 0.1015, 0.7856, 0.9628], ["Si", 0.2479, 0.0505, 0.7707], ["Si", 0.665, 0.1452, 0.6402], ["O", 0.9748, 0.1624, 0.7642], ["Si", 0.8024, 0.021, 0.9393], ["Ti", 0.8696, 0.2504, 0.8104], ["O", 0.7157, 0.7099, 0.9099], ["O", 0.2662, 0.5706, 0.8194], ["Ti", 0.4444, 0.2923, 0.8628], ["N", 0.149, 0.9844, 0.6768], ["O", 0.35, 0.1969, 0.6321], ["O", 0.7098, 0.0831, 0.9239], ["O", 0.4406, 0.9668, 0.9614], ["O", 0.5299, 0.4239, 0.9257], ["O", 0.8242, 0.5435, 0.8644], ["O", 0.7147, 0.9537, 0.7518], ["Si", 0.5173, 0.3234, 0.6426], ["O", 0.4768, 0.4716, 0.8727], ["O", 0.8596, 0.8051, 0.8664], ["Ti", 0.6973, 0.8588, 0.7201], ["O", 0.4165, 0.4656, 0.7247], ["O", 0.6818, 0.1301, 0.674], ["O", 0.259, 0.7302, 0.7254], ["O", 0.3596, 0.7063, 0.627], ["O", 0.2519, 0.3021, 0.6796], ["O", 0.7675, 0.3875, 0.9178], ["Ti", 0.8331, 0.4982, 0.9477], ["Si", 0.1401, 0.261, 0.757], ["N", 0.7973, 0.6374, 0.9623], ["O", 0.3314, 0.2451, 0.8939], ["O", 0.3354, 0.7186, 0.8666], ["O", 0.2066, 0.1595, 0.758], ["O", 0.9906, 0.8313, 0.9156], ["O", 0.8706, 0.9831, 0.9117], ["O", 0.009, 0.4674, 0.6282], ["O", 0.5718, 0.956, 0.8715], ["O", 0.2472, 0.8017, 0.8223], ["O", 0.8897, 0.9588, 0.7087], ["Si", 0.7739, 0.3801, 0.8589], ["O", 0.7802, 0.3618, 0.6994], ["Si", 0.0872, 0.9, 0.9436], ["Si", 0.3816, 0.8489, 0.6404], ["Si", 0.4688, 0.1795, 0.8128], ["O", 0.4666, 0.7372, 0.915], ["O", 0.2309, 0.9358, 0.7486], ["O", 0.0344, 0.9871, 0.9621], ["Ti", 0.185, 0.1493, 0.6541], ["Si", 0.666, 0.5, 0.7976], ["O", 0.766, 0.1893, 0.7769], ["Si", 0.5668, 0.5274, 0.7394], ["N", 0.6302, 0.2765, 0.629], ["O", 0.7992, 0.5063, 0.7828], ["O", 0.4099, 0.1386, 0.7817], ["O", 0.5295, 0.3197, 0.6767]]}, "definitions": "The barrier for holes is the channel's valence edge less the insulator's, and that for electrons is the insulator's conduction edge less the channel's. By our own rule, the glass's valence edge passes over one filled level for every 20 anions, which in oxides usually puts it 0.2 to 0.7 eV under the highest, and with nitrogen can put it further. Its conduction edge passes over up to as many empty levels that are spread over fewer than ten atoms.", "run_times": ["r²SCAN and HSE06 on the channel's crystal (4 atoms): 11 s on 16 vCPUs (Intel Xeon).", "melt, quench and vibrations of the glass with PET-MAD, 6 runs (116 atoms): 2,561 to 2,648 s each on 4 vCPUs (AMD EPYC).", "r²SCAN relaxation of the glass in the DFT code, 6 runs (116 atoms): 139 to 370 s each on 16 vCPUs (Intel Xeon).", "levels of the glass in the DFT code, once with HSE06 and twice with dielectric-dependent PBE0, 6 runs (116 atoms): 276 to 743 s each on 16 vCPUs (Intel Xeon).", "melt and quench of the insulator on the channel with PET-MAD, 10 runs (293 atoms): 1,291 to 1,917 s each on 16 vCPUs (AMD EPYC).", "r²SCAN relaxation of the stack in the DFT code, 10 runs (383 atoms): 538 to 1,425 s each on 16 vCPUs (Intel Xeon)."]}